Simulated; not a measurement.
{"material": "amorphous SiO₂/largely crystalline HfO₂ with an oxide layer of 50% Ce and 50% Yb, at 3.6×10¹⁴ cations/cm²", "family": "thinner and thicker dipole layers between amorphous silica and largely crystalline hafnia", "design": {"dopant": "Ce", "codopant": "Yb", "share": 50, "cations": 4}, "added_cations_1e14_per_cm2": {"Ce": 1.81, "Yb": 1.81}, "method": "Learned potentials made this structure. NEP89 quenched the two films, and PET-MAD relaxed them, and then, with every mass set to 25 u, melted the middle of the stack at 5000 K, held it at 3200 K for 4.5 ps, cooled it to 1400 K in 9 ps and then to 100 K, and relaxed it. r²SCAN in VASP at 420 eV (PAW, Γ point, dipole correction) then relaxed it for up to 12 steps, towards 0.12 eV/Å. Atoms tagged 0 stayed where the potentials put them, and those tagged 2 moved as one body. A threshold shift is the vacuum step of a blank, which is the same stack with a layer of HfO₂, less this stack's. The learned potential is poor for open 4f shells, so it melted Lu in place of Yb, and only the DFT relaxation tells the two apart. There Yb is trivalent, with its 4f electrons held in the core, so their levels are left out of the gap. Our DFT code has no PAW file of Eu, Gd or Yb with 4f in the core, so VASP calculated these cells. The undoped ones are our DFT code's. The blank's layer has as many cations as this one. What HSE06 adds to the blank is taken from a blank with eight. No cell was tested for whether bonds still join the silica to the hafnia.", "check_against_measurements": "At this dose the method failed its check. With La, Al and Y, mean shifts from the blank were 0.165 V off, where predicting no shift gives 0.166, though the three came out in the measured order. From the stack with no layer, which wasn't the check's zero, they were 0.05 V off. The measured values were interpolated or scaled from other doses, and the other elements and quantities are unchecked at this one. No measured shift was compared for Ce. No measured shift was compared for Yb.", "limits": "There is no silicon channel, gate metal or fixed charge, and the layer was put at the interface by hand. The potentials have no explicit long-range electrostatics. PET-MAD's energies favour large dipoles more than r²SCAN's do, so it probably exaggerates differences between layers. The slab's free faces can set its gap. The melt's height is fixed by an assumed volume for each oxide, which the added thickness mostly repeats.", "note": "This is one small glass. Its step scatters from glass to glass by 0.6 to 1.2 V, depending on the layer, so only the mean of many is a prediction. A state's shares are of its weight inside VASP's PAW spheres, and another division would give other shares.", "zero_of_the_shifts": "The blank only adds HfO₂ to HfO₂, which should shift nothing, yet its vacuum step lies 0.21 ± 0.05 V from that of the stack with no layer, for an unknown cause. So the zero of these shifts is unsure by about that much, and those from the blank were mostly more negative than the measured ones.", "threshold_shift_of_all_cells_V": {"mean": -0.228, "standard_error": 0.074, "cells": 122, "mean_from_the_stack_with_no_layer": -0.015}, "r2SCAN": {"vacuum_step_hafnia_less_silica_eV": -1.954, "slab_gap_eV": 0.922, "highest_filled_state_shares": {"O": 0.99, "Si": 0.0, "Hf": 0.0, "Ce": 0.0, "Yb": 0.01}, "lowest_empty_state_shares": {"O": 0.01, "Si": 0.0, "Hf": 0.0, "Ce": 0.99, "Yb": 0.0}, "threshold_shift_V": 1.193, "largest_force_left_eV_per_angstrom": 0.112, "dopants": {"Ce": {"effective_coordination_number": 4.78, "oxygen_bond_angstrom": 2.223, "share_of_its_oxygens_on_Si": 0.67, "share_of_its_oxygens_on_Hf": 0.44}, "Yb": {"effective_coordination_number": 4.47, "oxygen_bond_angstrom": 2.157, "share_of_its_oxygens_on_Si": 0.7, "share_of_its_oxygens_on_Hf": 0.3}}, "Si_O_Si_bridges": 42, "oxygens_on_one_Si": 12, "O_O_bonds": 0}, "structure_from_the_learned_potentials": {"cell_angstrom": [10.5, 10.5, 28.0], "elements": "O Si O O O Si Si Si Si O O Si O O Si O O Si O O O Si O O O O O Si Si Si O O O O O Si O Si O Si O O O Si Si O O O Si Si O O Si O Si O O O O O O Si O O Si O O O O O O Si Hf O O Hf O Hf O Hf O O Hf O Hf O O O O O Hf Hf Hf O O Hf O O O Hf O Hf O Hf O O O O Hf Hf Hf Hf O Hf O O O Hf O O O O O Hf O Hf O O O O Hf O O O O Hf O O O O O Hf O O O O O O O Ce Yb Ce O O Yb", "tags": "00010110100001111010110111100011010001011100000110011110100001100101011122221121112222111111222122112222111122111222211221212211111221112122221111111111111", "positions_angstrom": [[9.705, 2.914, 5.302], [5.353, 4.503, 6.713], [2.316, 9.972, 5.827], [2.402, 4.901, 15.409], [0.91, 6.389, 7.643], [9.406, 5.072, 13.802], [2.582, 0.666, 13.604], [0.956, 6.766, 6.044], [1.393, 6.154, 15.314], [6.154, 0.969, 7.909], [7.594, 1.298, 5.74], [10.492, 2.656, 8.453], [0.578, 3.699, 7.357], [8.416, 8.058, 10.705], [4.063, 3.819, 9.361], [1.648, 6.935, 10.22], [2.322, 9.866, 10.082], [9.18, 1.547, 6.079], [5.163, 10.353, 10.305], [6.654, 5.392, 6.334], [10.326, 5.798, 14.966], [4.89, 10.212, 11.933], [1.204, 1.643, 8.83], [1.407, 10.377, 12.667], [7.916, 7.776, 13.255], [6.32, 10.33, 12.655], [1.073, 6.299, 16.971], [7.882, 5.614, 7.339], [3.874, 9.891, 6.364], [2.011, 6.292, 8.828], [10.383, 8.559, 12.235], [6.504, 6.381, 10.109], [5.508, 2.968, 6.196], [6.045, 5.814, 12.539], [10.183, 0.298, 5.729], [0.75, 9.684, 6.292], [4.953, 0.424, 5.661], [7.957, 6.936, 9.629], [9.308, 1.839, 7.677], [6.899, 6.487, 13.728], [10.401, 0.017, 10.404], [4.771, 4.321, 10.786], [0.666, 5.363, 5.22], [6.073, 1.426, 6.343], [3.725, 6.947, 6.526], [9.153, 5.271, 6.495], [5.13, 4.514, 8.334], [2.621, 4.646, 9.175], [8.582, 4.348, 9.898], [10.303, 4.247, 6.036], [4.221, 5.457, 6.068], [9.786, 3.297, 9.772], [1.125, 0.054, 9.278], [3.853, 0.81, 12.583], [6.141, 5.111, 11.085], [3.804, 10.355, 7.928], [7.473, 4.115, 11.068], [2.442, 7.147, 5.59], [4.506, 8.368, 6.289], [0.769, 9.697, 7.926], [0.193, 8.203, 5.827], [9.108, 7.544, 12.103], [4.142, 8.781, 12.352], [7.91, 7.113, 7.99], [4.909, 0.551, 8.878], [2.106, 7.359, 14.52], [7.689, 4.542, 8.56], [4.221, 2.161, 9.234], [3.37, 6.848, 8.122], [1.956, 2.016, 14.108], [9.167, 5.863, 9.955], [10.397, 10.253, 11.996], [0.922, 6.586, 22.341], [0.913, 2.584, 20.773], [0.921, 5.109, 20.957], [4.42, 1.332, 22.353], [9.583, 0.315, 15.324], [2.614, 10.309, 17.369], [2.671, 5.435, 22.773], [0.876, 2.374, 18.61], [7.874, 5.339, 14.302], [0.983, 1.05, 16.974], [6.169, 3.995, 21.247], [6.172, 0.184, 22.78], [0.918, 1.329, 22.353], [7.918, 10.362, 20.959], [4.54, 3.682, 17.198], [2.581, 3.718, 18.996], [2.706, 6.456, 18.843], [9.653, 1.226, 18.774], [6.232, 5.018, 17.532], [4.399, 2.274, 18.656], [7.92, 6.585, 22.344], [4.416, 7.832, 20.766], [0.92, 10.364, 20.952], [9.59, 5.004, 17.437], [2.668, 2.626, 22.728], [7.915, 2.585, 20.768], [9.164, 0.412, 12.71], [9.653, 10.269, 17.318], [6.172, 7.875, 22.721], [7.919, 1.333, 22.352], [4.421, 10.36, 20.964], [2.67, 3.993, 21.252], [9.665, 3.784, 19.106], [0.528, 3.574, 16.94], [2.602, 1.204, 18.879], [2.678, 9.02, 19.078], [6.169, 9.247, 21.249], [9.669, 9.25, 21.238], [6.153, 10.277, 17.389], [2.913, 4.961, 17.36], [2.92, 10.196, 14.913], [4.42, 6.58, 22.348], [2.663, 7.878, 22.718], [9.662, 2.629, 22.729], [7.915, 7.835, 20.758], [0.969, 7.66, 18.637], [4.52, 6.184, 17.062], [9.671, 5.44, 22.771], [4.419, 5.109, 20.958], [6.221, 3.76, 19.125], [9.67, 7.88, 22.708], [4.416, 7.57, 18.658], [4.416, 2.581, 20.768], [2.668, 9.246, 21.244], [5.879, 7.061, 14.793], [4.188, 8.817, 17.035], [8.005, 8.97, 17.08], [6.133, 8.981, 19.008], [7.963, 7.635, 18.602], [9.671, 0.185, 22.769], [6.17, 5.433, 22.772], [9.664, 8.979, 19.096], [6.185, 6.467, 18.937], [7.875, 2.326, 18.626], [2.665, 0.183, 22.772], [9.75, 6.48, 18.802], [7.919, 5.112, 20.956], [0.922, 7.834, 20.755], [6.167, 2.626, 22.722], [9.668, 3.997, 21.252], [4.398, 0.861, 17.164], [0.895, 9.033, 17.16], [7.904, 6.195, 17.108], [6.146, 1.231, 18.941], [7.93, 3.731, 17.143], [7.766, 0.967, 17.06], [9.61, 6.04, 12.473], [4.18, 8.339, 14.835], [0.228, 2.226, 15.137], [7.751, 10.195, 14.236], [9.749, 3.54, 13.797], [5.972, 9.861, 15.349], [2.184, 8.419, 11.513]]}, "structure_after_r2SCAN": {"cell_angstrom": [10.5, 10.5, 28.0], "elements": "O Si O O O Si Si Si Si O O Si O O Si O O Si O O O Si O O O O O Si Si Si O O O O O Si O Si O Si O O O Si Si O O O Si Si O O Si O Si O O O O O O Si O O Si O O O O O O Si Hf O O Hf O Hf O Hf O O Hf O Hf O O O O O Hf Hf Hf O O Hf O O O Hf O Hf O Hf O O O O Hf Hf Hf Hf O Hf O O O Hf O O O O O Hf O Hf O O O O Hf O O O O Hf O O O O O Hf O O O O O O O Ce Yb Ce O O Yb", "tags": "00010110100001111010110111100011010001011100000110011110100001100101011122221121112222111111222122112222111122111222211221212211111221112122221111111111111", "positions_angstrom": [[9.705, 2.914, 5.302], [5.353, 4.503, 6.713], [2.316, 9.972, 5.827], [2.349, 5.637, 15.247], [0.91, 6.389, 7.643], [9.276, 5.582, 13.784], [2.451, 1.129, 13.404], [0.956, 6.766, 6.044], [1.297, 6.851, 15.086], [6.154, 0.969, 7.909], [7.594, 1.298, 5.74], [10.492, 2.656, 8.453], [0.578, 3.699, 7.357], [8.418, 8.235, 10.516], [4.062, 3.833, 9.369], [1.677, 6.981, 10.228], [2.171, 9.868, 10.2], [9.18, 1.547, 6.079], [5.141, 10.367, 10.303], [6.654, 5.392, 6.334], [10.208, 6.371, 14.917], [4.768, 10.45, 11.889], [1.204, 1.643, 8.83], [1.255, 10.791, 12.608], [7.74, 8.171, 13.047], [6.161, 10.606, 12.682], [1.099, 7.185, 16.719], [7.882, 5.614, 7.339], [3.874, 9.891, 6.364], [2.011, 6.292, 8.828], [10.263, 8.901, 12.203], [6.508, 6.456, 10.108], [5.508, 2.968, 6.196], [5.964, 6.007, 12.508], [10.183, 0.298, 5.729], [0.75, 9.684, 6.292], [4.953, 0.424, 5.661], [7.962, 6.981, 9.601], [9.308, 1.839, 7.677], [6.75, 6.904, 13.589], [10.259, 0.183, 10.288], [4.769, 4.383, 10.786], [0.666, 5.363, 5.22], [6.073, 1.426, 6.343], [3.725, 6.947, 6.526], [9.153, 5.271, 6.495], [5.13, 4.514, 8.334], [2.618, 4.656, 9.187], [8.569, 4.38, 9.914], [10.303, 4.247, 6.036], [4.221, 5.457, 6.068], [9.776, 3.325, 9.767], [1.072, 0.066, 9.273], [3.737, 1.121, 12.392], [6.117, 5.203, 11.092], [3.804, 10.355, 7.928], [7.458, 4.212, 11.108], [2.442, 7.147, 5.59], [4.506, 8.368, 6.289], [0.769, 9.697, 7.926], [0.193, 8.203, 5.827], [8.992, 7.911, 11.996], [4.014, 9.07, 12.428], [7.91, 7.113, 7.99], [4.909, 0.551, 8.878], [1.913, 7.945, 14.072], [7.689, 4.542, 8.56], [4.232, 2.17, 9.249], [3.37, 6.848, 8.122], [1.897, 2.542, 13.832], [9.146, 5.902, 9.974], [10.306, 10.567, 11.887], [0.842, 7.453, 22.149], [0.834, 3.451, 20.581], [0.842, 5.976, 20.765], [4.34, 2.199, 22.162], [9.507, 1.04, 15.19], [2.551, 11.128, 17.236], [2.592, 6.303, 22.581], [0.805, 3.221, 18.453], [7.768, 5.876, 14.318], [0.914, 1.852, 16.85], [6.09, 4.863, 21.055], [6.092, 1.051, 22.588], [0.838, 2.196, 22.161], [7.838, 11.23, 20.767], [4.467, 4.541, 17.04], [2.504, 4.576, 18.818], [2.621, 7.3, 18.677], [9.589, 2.087, 18.616], [6.152, 5.868, 17.352], [4.322, 3.126, 18.478], [7.841, 7.452, 22.152], [4.337, 8.7, 20.574], [0.84, 11.231, 20.76], [9.499, 5.803, 17.23], [2.589, 3.493, 22.536], [7.835, 3.453, 20.576], [9.022, 0.713, 12.556], [9.578, 11.1, 17.196], [6.093, 8.742, 22.529], [7.84, 2.201, 22.16], [4.341, 11.228, 20.772], [2.59, 4.861, 21.06], [9.588, 4.641, 18.93], [0.466, 4.384, 16.787], [2.538, 2.064, 18.707], [2.605, 9.867, 18.919], [6.09, 10.114, 21.057], [9.589, 10.117, 21.046], [6.088, 11.132, 17.266], [2.835, 5.809, 17.194], [2.813, 10.79, 14.807], [4.341, 7.447, 22.156], [2.584, 8.745, 22.526], [9.583, 3.497, 22.538], [7.836, 8.702, 20.567], [0.904, 8.487, 18.454], [4.424, 7.049, 16.886], [9.591, 6.308, 22.579], [4.34, 5.976, 20.766], [6.146, 4.625, 18.948], [9.591, 8.748, 22.516], [4.337, 8.397, 18.511], [4.337, 3.449, 20.576], [2.589, 10.114, 21.052], [5.758, 7.603, 14.614], [4.08, 9.631, 16.914], [7.955, 9.778, 16.896], [6.061, 9.828, 18.837], [7.903, 8.457, 18.42], [9.592, 1.053, 22.577], [6.09, 6.301, 22.58], [9.576, 9.817, 18.923], [6.108, 7.319, 18.747], [7.804, 3.175, 18.472], [2.586, 1.051, 22.58], [9.709, 7.321, 18.546], [7.84, 5.98, 20.764], [0.842, 8.702, 20.563], [6.087, 3.494, 22.53], [9.588, 4.865, 21.06], [4.328, 1.681, 17.008], [0.828, 9.867, 17.016], [7.823, 7.027, 16.946], [6.059, 2.102, 18.778], [7.847, 4.562, 16.994], [7.714, 1.773, 16.962], [9.518, 6.444, 12.423], [4.142, 8.993, 14.786], [0.268, 2.87, 15.006], [7.706, 10.661, 14.159], [9.622, 4.061, 13.762], [5.895, 10.538, 15.296], [2.039, 8.409, 11.67]]}, "run_times": ["melt and quench of 2 cells with the learned potential PET-MAD, 64 runs (155 atoms): 1,972 to 4,486 s each on 4 vCPUs (AMD EPYC, Intel Xeon).", "r²SCAN relaxation in VASP, 128 runs (155 atoms): 1,279 to 12,850 s each on 16 vCPUs (AMD EPYC, Intel Xeon).", "HSE06 single point in VASP, 4 runs (155 atoms): 1,274 to 2,523 s each on 16 vCPUs (AMD EPYC, Intel Xeon)."]}